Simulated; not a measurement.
{"formula": "C15H17N3O2S", "space_group": "P-1", "property": "relaxed structure and formation energy", "method": {"name": "r²SCAN+rVV10", "program": "dft", "known_error": "On molecular and organic crystals with hydrogen in our tests, none with a Hubbard U, it put 14 formation energies 0.1 eV per atom below their measured enthalpies, and made volumes 5% too small, on average. Its competing phases and elements may have used any of our builds. Put on one zero, their energies agreed within 0.13 meV per atom in nine of ten, but about one magnetic run in fifty ended in another state."}, "notes": ["The hull is built from a list of measured and predicted phases of these elements, in the same method. Most of those were relaxed by a learned potential and then loosely by DFT, which in a few left the potential's cell as it was.", "The formation energy leaves out zero-point energy, which matters with so much hydrogen, and in our tests those of compounds rich in N–H bonds lay 0.06 to 0.19 eV per atom below their measured enthalpies.", "The cohesive energy is relative to free atoms, and not to free molecules.", "An organic compound can lie far above the hull and still keep, since its bonds change only over high barriers.", "The groups are judged by their atoms' distances, and leave out bonds to metals.", "A label such as C1 counts that element's sites, in the structure's order.", "The formation energy is relative to graphite, H₂ molecules, O₂ molecules, N₂ molecules and orthorhombic S₈.", "Our list of phases has no other structure of this formula, so none was compared."], "caution": "Some of these results are doubtful; see the notes after them.", "structure": {"cell": {"a": 6.899, "b": 8.225, "c": 12.594, "alpha": 88.08, "beta": 76.25, "gamma": 86.63}, "sites": [["C", "2i", 0.1419, 0.3889, 0.384], ["C", "2i", 0.1444, 0.0521, 0.7663], ["C", "2i", 0.1536, 0.7834, 0.9496], ["C", "2i", 0.1643, 0.2741, 0.4625], ["C", "2i", 0.1874, 0.3437, 0.2751], ["C", "2i", 0.2115, 0.8778, 0.7461], ["C", "2i", 0.2197, 0.761, 0.8289], ["C", "2i", 0.2309, 0.1127, 0.4342], ["C", "2i", 0.2549, 0.1854, 0.2449], ["C", "2i", 0.2771, 0.0694, 0.3237], ["C", "2i", 0.2849, 0.7992, 0.645], ["C", "2i", 0.3023, 0.6152, 0.7784], ["C", "2i", 0.3054, 0.8517, 0.534], ["C", "2i", 0.3137, 0.8518, -0.0012], ["C", "2i", 0.3457, 0.4572, 0.8302], ["H", "2i", 0.0132, 0.0897, 0.735], ["H", "2i", 0.018, 0.864, 0.9672], ["H", "2i", 0.0958, 0.5136, 0.4051], ["H", "2i", 0.1028, 0.0752, 0.8537], ["H", "2i", 0.1111, 0.6666, 0.9897], ["H", "2i", 0.1328, 0.3074, 0.5478], ["H", "2i", 0.2034, 0.0707, 0.5934], ["H", "2i", 0.2098, 0.3896, 0.8569], ["H", "2i", 0.2636, 0.1342, 0.7304], ["H", "2i", 0.2602, 0.8648, 0.0871], ["H", "2i", 0.288, 0.1537, 0.1596], ["H", "2i", 0.3297, 0.9463, 0.3011], ["H", "2i", 0.3571, 0.9707, 0.9621], ["H", "2i", 0.4003, 0.4768, 0.903], ["H", "2i", 0.401, 0.5589, 0.6105], ["H", "2i", 0.4475, 0.7698, 0.9842], ["H", "2i", 0.4564, 0.3812, 0.7741], ["O", "2i", 0.0961, 0.6016, 0.2217], ["O", "2i", 0.2164, 0.4247, 0.0958], ["N", "2i", 0.1649, 0.4639, 0.1925], ["N", "2i", 0.2442, 0.011, 0.5221], ["N", "2i", 0.3383, 0.6405, 0.6693], ["S", "2i", 0.3971, 0.7259, 0.4291]], "relaxed_in": "r²SCAN+rVV10", "before_relaxation": {"source": "a measured one from the Crystallography Open Database", "space_group": "P-1", "cell": {"a": 6.932, "b": 8.524, "c": 12.507, "alpha": 89.1, "beta": 79.42, "gamma": 82.73}, "sites": [["C", "2i", 0.1472, 0.3771, 0.3875], ["C", "2i", 0.1533, 0.044, 0.7712], ["C", "2i", 0.1637, 0.7786, 0.9503], ["C", "2i", 0.1674, 0.2642, 0.4658], ["C", "2i", 0.1911, 0.3306, 0.2794], ["C", "2i", 0.2171, 0.8711, 0.7484], ["C", "2i", 0.2255, 0.7547, 0.8291], ["C", "2i", 0.2312, 0.1054, 0.4375], ["C", "2i", 0.2541, 0.1753, 0.2487], ["C", "2i", 0.2755, 0.0612, 0.3274], ["C", "2i", 0.2844, 0.794, 0.647], ["C", "2i", 0.3002, 0.6103, 0.7774], ["C", "2i", 0.302, 0.8466, 0.5363], ["C", "2i", 0.3201, 0.841, 0.0038], ["C", "2i", 0.3418, 0.4509, 0.8255], ["H", "2i", 0.0404, 0.0781, 0.7384], ["H", "2i", 0.0433, 0.8524, 0.9648], ["H", "2i", 0.1049, 0.4824, 0.4069], ["H", "2i", 0.119, 0.0616, 0.8483], ["H", "2i", 0.1342, 0.6786, 0.9834], ["H", "2i", 0.1381, 0.2939, 0.5388], ["H", "2i", 0.2112, 0.0527, 0.5878], ["H", "2i", 0.2265, 0.3972, 0.833], ["H", "2i", 0.2597, 0.1029, 0.7413], ["H", "2i", 0.273, 0.8516, 0.0807], ["H", "2i", 0.2823, 0.1471, 0.1755], ["H", "2i", 0.3189, 0.9563, 0.3072], ["H", "2i", 0.346, 0.9423, 0.9739], ["H", "2i", 0.376, 0.4627, 0.8957], ["H", "2i", 0.3796, 0.5643, 0.6201], ["H", "2i", 0.4397, 0.7683, 0.9903], ["H", "2i", 0.45, 0.3903, 0.7788], ["O", "2i", 0.1063, 0.5878, 0.2255], ["O", "2i", 0.2152, 0.4095, 0.0997], ["N", "2i", 0.1692, 0.4506, 0.196], ["N", "2i", 0.2457, 0.0043, 0.5261], ["N", "2i", 0.3338, 0.6362, 0.6688], ["S", "2i", 0.3851, 0.7219, 0.4308]]}}, "values": {"formation_energy_eV_per_atom": -0.09, "energy_above_hull_meV_per_atom": 244, "cohesive_energy_eV_per_atom": 4.79, "band_gap_eV": 1.43, "gap_is_direct": false, "least_direct_gap_eV": 1.51, "density_g_per_cm3": 1.45, "volume_Å3_per_atom": 9.12, "magnetic_order": "none", "covalent_groups_of_non_metals_per_formula_unit": {"C15H17N3O2S": 1}, "dimensions_of_bonding": 0, "is_polar": false, "nearest_neighbours_Å": {"H–N": 1.01, "C–H": 1.08, "O–N": 1.23, "C–N": 1.35, "C–C": 1.37, "C–S": 1.68}, "neighbours": {"C1, C4, C9 and C10": "1 H at 1.08 to 1.09 Å and 2 C at 1.37 to 1.41 Å (C–C–C 119 to 121°)", "C2, C14 and C15": "3 H at 1.09 to 1.10 Å and 1 C at 1.48 to 1.53 Å", "C3": "2 H at 1.09 and 1.10 Å (106° apart) and 2 C at 1.49 and 1.53 Å (C–C–C 113°)", "C5, C8, C11 and C12": "2 C at 1.39 to 1.48 Å and 1 N at 1.35 to 1.44 Å", "C6 and C7": "3 C at 1.40 to 1.49 Å", "C13": "1 N at 1.37 Å, 1 C at 1.43 Å (N–C–C 114°) and 1 S at 1.68 Å", "H1, H2, H3, H4, H5, H6, H8, H9, H10, H11, H12, H13, H14, H16 and H17": "1 C at 1.08 to 1.10 Å", "H7": "1 N at 1.01 Å", "H15": "1 N at 1.02 Å, facing 1 S at 2.65 Å (N–H···S 145°)", "O1 and O2": "1 N at 1.23 Å", "N1": "2 O at 1.23 Å (123° apart) and 1 C at 1.44 Å", "N2 and N3": "1 H at 1.01 to 1.02 Å and 2 C at 1.35 to 1.38 Å (C–N–C 111 to 135°)", "S": "1 C at 1.68 Å"}, "lowest_mixture_of_other_formulas": [{"formula": "C", "share_of_atoms": 0.382}, {"formula": "(NH4)2S", "space_group": "Fm-3m", "share_of_atoms": 0.289, "formation_energy_eV_per_atom": -0.377, "structure_is_from": "OQMD"}, {"formula": "NH3·H2O", "space_group": "Pbca", "share_of_atoms": 0.184, "formation_energy_eV_per_atom": -0.675}, {"formula": "H2O", "space_group": "R-3", "share_of_atoms": 0.079, "formation_energy_eV_per_atom": -1.067, "structure_is_from": "the Materials Project"}, {"formula": "CH4", "space_group": "I-43m", "share_of_atoms": 0.066, "formation_energy_eV_per_atom": -0.258, "structure_is_from": "the Materials Project"}], "energy_above_that_mixture_meV_per_atom": 244}, "measured": ["Measured at 100 K: a = 6.932 Å, b = 8.524 Å, c = 12.507 Å, α = 89.10°, β = 79.42° and γ = 82.73° (Tang et al., Inorganica Chimica Acta, 2020; COD 1565459). The relaxed volume is 3.9% smaller. In the measured cell, the relaxed fractional coordinates put every atom but H within 0.15 Å of its measured place, and every H within 0.31 Å. A measured place of H is often rough, above all where it was found with X-rays, which hardly see H and put it too near the atom that it is bonded to."], "notes_on_the_results": {"notes": ["DFT reaches this structure both by itself and after a learned potential has taken the relaxation's first steps. No distortion of lower symmetry was looked for, except any that an order of spins or orbitals brings, so the crystal may be unstable against one.", "The strongest bonds, judged by their lengths, form separate C₁₅H₁₇O₂N₃S groups, and the shortest contact between those is H–H at 2.09 Å. Between atoms other than H it is C–O at 3.20 Å.", "No moments survive from a start with parallel spins.", "The band gap is indirect, from the zone-boundary point k = (0.5, 0.5, 0) to the zone-boundary point k = (0, 0, 0.5). The least direct gap lies at the zone-boundary point k = (0, 0, 0.5). Here k is in the reciprocal axes of the conventional cell.", "In our tests on crystals of molecules, so narrow a gap in r²SCAN+rVV10 was typically 25 to 40% narrower than HSE06's, which may itself be too narrow."]}, "run_times": {"relaxation_and_ground_state": ["The learned potential PET-MAD, first guess at the structure, which DFT may not use (76 atoms): 65 s on 4 vCPUs (AMD EPYC).", "r²SCAN+rVV10 single point, 2 runs (76 atoms, 18 k-points, spin-polarised): 13 to 14 s each on 16 vCPUs (AMD EPYC).", "r²SCAN+rVV10 relaxation, 5 runs (76 atoms): from 14 s (18 k-points, 2 steps) to 33 s (12 k-points, 14 steps) on 16 vCPUs, summing to 2.2 min.", "r²SCAN+rVV10 single point with band energies, 2 runs (76 atoms, 18 k-points): 17 s (bands at 45 k-points) and 69 s (bands at 96 k-points) on 16 vCPUs.", "Together these used 70 vCPU-minutes."]}}